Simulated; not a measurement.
{"formula": "In3SbSe2", "space_group": "I4/mmm", "property": "relaxed structure and formation energy", "method": {"name": "r²SCAN+rVV10", "program": "dft", "known_error": "On compounds with a large volume per atom in our tests, it missed measured formation enthalpies by 0.06 eV per atom and volumes by 1.7% on average. Its competing phases and elements may have used any of our builds. Put on one zero, their energies agreed within 0.13 meV per atom in nine of ten, but about one magnetic run in fifty ended in another state."}, "notes": ["A learned potential took the relaxation's first steps, and DFT finished it. No distortion of lower symmetry was looked for, except any that an order of spins or orbitals brings, so the crystal may be unstable against one.", "The values with spin–orbit coupling rest on a further run, with no atom moved. All the others leave it out.", "The hull is built from a list of measured and predicted phases of these elements, in the same method. Most of those were relaxed by a learned potential and then loosely by DFT, which in a few left the potential's cell as it was.", "The states at the Fermi level are averaged over about 0.1 eV.", "A label such as In1 counts that element's sites, in the structure's order.", "The formation energy is relative to fcc In, rhombohedral Sb and trigonal Se.", "Our list of phases has no other structure of this formula, so none was compared."], "values": {"formation_energy_eV_per_atom": -0.439, "energy_above_hull_meV_per_atom": 64, "cohesive_energy_eV_per_atom": 3.13, "band_gap_eV": 0.0, "states_at_fermi_level_per_eV_per_atom": 0.3, "unenhanced_sommerfeld_coefficient_mJ_per_K2_per_mol_of_atoms": 0.71, "density_g_per_cm3": 6.73, "volume_Å3_per_atom": 25.68, "magnetic_order": "none", "formation_energy_with_spin_orbit_eV_per_atom": -0.437, "band_gap_with_spin_orbit_eV": 0.0, "states_at_fermi_level_with_spin_orbit_per_eV_per_atom": 0.3, "dimensions_of_bonding": 3, "is_polar": false, "nearest_neighbours_Å": {"In–Se": 2.78, "In–Sb": 2.96}, "neighbours": {"In1": "4 Sb at 2.96 Å and 2 Se at 3.02 Å", "In2": "5 Se (1 at 2.78 and 4 at 2.96 Å) and 1 Sb at 2.97 Å", "Sb": "6 In (4 at 2.96 and 2 at 2.97 Å) [octahedron]", "Se": "6 In (1 at 2.78, 4 at 2.96 and 1 at 3.02 Å) [SeIn₆ octahedron]"}, "lowest_mixture_of_other_formulas": [{"formula": "InSe", "space_group": "R3m", "share_of_atoms": 0.667, "formation_energy_eV_per_atom": -0.654, "structure_is_from": "the Materials Project"}, {"formula": "InSb", "space_group": "F-43m", "share_of_atoms": 0.333, "formation_energy_eV_per_atom": -0.201, "structure_is_from": "the Materials Project"}], "energy_above_that_mixture_meV_per_atom": 64}, "structure": {"cell": {"a": 4.192, "c": 17.539}, "sites": [["In", "2a", 0, 0, 0], ["In", "4e", 0, 0, 0.3307], ["Sb", "2b", 0, 0, 0.5], ["Se", "4e", 0, 0, 0.1721]], "relaxed_in": "r²SCAN+rVV10", "before_relaxation": {"source": "a calculated one from the Alexandria database", "space_group": "I4/mmm", "cell": {"a": 4.258, "c": 17.787}, "sites": [["In", "2a", 0, 0, 0], ["In", "4e", 0, 0, 0.3303], ["Sb", "2b", 0, 0, 0.5], ["Se", "4e", 0, 0, 0.1712]]}}, "notes_on_the_results": {"notes": ["Through its 2 Se, In1 shares corners with 10 In (In–Se–In 89 to 180°). Through its 5 Se, In2 shares edges with 8 In, and corners with 9 In (In–Se–In 89 to 180°). That count leaves out Sb.", "No moments survive from a start with parallel spins."]}, "run_times": {"relaxation_and_ground_state": ["The learned potential PET-MAD, first guess at the structure, which DFT may not use (6 atoms): 10 s on 4 vCPUs (AMD EPYC).", "r²SCAN+rVV10 single point, 4 runs (6 atoms): from 5 s (64 k-points, spin-polarised) to 9 s (576 k-points) on 4 vCPUs, summing to 24 s.", "r²SCAN+rVV10 relaxation (6 atoms, 243 k-points, 5 steps): 8 s on 4 vCPUs (Intel Xeon 6975P-C).", "r²SCAN+rVV10 single point with band energies (6 atoms, 400 k-points, bands at 157 k-points): 11 s on 4 vCPUs (Intel Xeon 6975P-C).", "r²SCAN+rVV10 single point with density of states (6 atoms, 147 k-points, 1,176-point k-mesh for the density of states): 16 s on 4 vCPUs (Intel Xeon).", "r²SCAN+rVV10+SOC single point with density of states (6 atoms, 147 k-points, 1,176-point k-mesh for the density of states): 20 s on 4 vCPUs (Intel Xeon 6975P-C).", "Together these used 5.9 vCPU-minutes."]}}